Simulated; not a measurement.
{"formula": "Ti2V2Al3", "space_group": "Cmmm", "property": "relaxed structure and formation energy", "method": {"name": "r²SCAN", "program": "dft", "known_error": "On alloys and other crystals with few anions or none in our tests, it missed measured formation enthalpies by 0.05 eV per atom and volumes by 1.5% on average. Its competing phases and elements may have used any of our builds. Put on one zero, their energies agreed within 0.13 meV per atom in nine of ten, but about one magnetic run in fifty ended in another state."}, "notes": ["A learned potential took the relaxation's first steps, and DFT finished it. No distortion of lower symmetry was looked for, except any that an order of spins or orbitals brings, so the crystal may be unstable against one.", "The hull is built from a list of measured and predicted phases of these elements, in the same method. Most of those were relaxed by a learned potential and then loosely by DFT, which in a few left the potential's cell as it was.", "In our tests the cohesive energies of 22 transition metals missed by 0.4 eV per atom on average, and a compound carries its elements' errors in proportion.", "The states at the Fermi level are averaged over about 0.1 eV.", "A label such as Al1 counts that element's sites, in the structure's order.", "The formation energy is relative to ω-Ti (lower in r²SCAN than its usual form), bcc V and fcc Al.", "Our list of phases has no other structure of this formula, so none was compared."], "values": {"formation_energy_eV_per_atom": -0.323, "energy_above_hull_meV_per_atom": 62, "cohesive_energy_eV_per_atom": 4.54, "band_gap_eV": 0.0, "states_at_fermi_level_per_eV_per_atom": 0.79, "unenhanced_sommerfeld_coefficient_mJ_per_K2_per_mol_of_atoms": 1.86, "density_g_per_cm3": 4.39, "volume_Å3_per_atom": 15.05, "magnetic_order": "none", "dimensions_of_bonding": 3, "is_polar": false, "nearest_neighbours_Å": {"V–V": 2.5, "Ti–V": 2.62, "Al–Al": 2.67}, "neighbours": {"Ti": "1 V at 2.62 Å, 3 Ti (2 at 2.67 and 1 at 2.74 Å) and 8 Al (4 at 2.86 and 4 at 2.92 Å) [cuboctahedron]", "V": "4 V (2 at 2.50 and 2 at 2.67 Å), 1 Ti at 2.62 Å and 6 Al (4 at 2.74 and 2 at 2.79 Å)", "Al1": "4 Al (2 at 2.67 and 2 at 2.87 Å) and 8 Ti at 2.86 Å [cuboctahedron]", "Al2": "3 Al (2 at 2.67 and 1 at 2.87 Å), 6 V (4 at 2.74 and 2 at 2.79 Å) and 4 Ti at 2.92 Å"}, "lowest_mixture_of_other_formulas": [{"formula": "TiAl", "space_group": "P4/mmm", "share_of_atoms": 0.476, "formation_energy_eV_per_atom": -0.444, "structure_is_from": "the Materials Project"}, {"formula": "V3Al", "space_group": "Fm-3m", "share_of_atoms": 0.381, "formation_energy_eV_per_atom": -0.278, "structure_is_from": "our own calculations"}, {"formula": "TiAl2", "space_group": "I4_1/amd", "share_of_atoms": 0.143, "formation_energy_eV_per_atom": -0.471, "structure_is_from": "the Materials Project"}], "energy_above_that_mixture_meV_per_atom": 62}, "structure": {"cell": {"a": 4.236, "b": 18.603, "c": 2.674}, "sites": [["Ti", "4i", 0, 0.0737, 0], ["V", "4i", 0, 0.2144, 0], ["Al", "2c", 0.5, 0, 0.5], ["Al", "4j", 0, 0.3459, 0.5]], "relaxed_in": "r²SCAN", "before_relaxation": {"source": "a calculated one from the Alexandria database", "space_group": "Cmmm", "cell": {"a": 4.245, "b": 18.735, "c": 2.68}, "sites": [["Ti", "4i", 0, 0.0739, 0], ["V", "4i", 0, 0.2144, 0], ["Al", "2c", 0.5, 0, 0.5], ["Al", "4j", 0, 0.346, 0.5]]}}, "notes_on_the_results": {"notes": ["Weak moments appear on a coarse mesh of k-points, but not on the finest."]}, "run_times": {"relaxation_and_ground_state": ["The learned potential PET-OMat, first guess at the structure, which DFT may not use (7 atoms): 10 s on 4 vCPUs (AMD EPYC).", "r²SCAN single point, 16 runs: from 8 s (7 atoms, 308 k-points, spin-polarised, light settings) to 53 s (14 atoms, 154 k-points, spin-polarised, light settings) on 4 vCPUs (AMD EPYC), summing to 5.9 min.", "r²SCAN single point, 6 runs (spin-polarised): from 11 s (14 atoms, 160 k-points, light settings) to 22 s (14 atoms, 196 k-points, light settings) on 16 vCPUs, summing to 90 s.", "r²SCAN relaxation, 5 runs: from 7 s (7 atoms, 378 k-points, 4 steps) to 40 s (14 atoms, 180 k-points, spin-polarised, 4 steps) on 16 vCPUs (AMD EPYC), summing to 1.7 min.", "r²SCAN single point with band energies (7 atoms, 432 k-points, bands at 345 k-points): 7 s on 16 vCPUs (AMD EPYC).", "Together these used 77 vCPU-minutes."]}}